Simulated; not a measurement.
{"material": "amorphous Ge₁₇Se₈₃", "family": "selector and phase-change alloys", "design": {"base": "Se", "second": "Ge", "second_percent": 17, "third": null, "third_percent": 0, "fourth": null, "fourth_percent": 0}, "nominal_atomic_percent": {"Ge": 17.0, "Se": 83.0}, "method": "One cell of this glass, which learned potentials quenched from the melt and DFT then relaxed. One cell's values scatter about the glass's. The melts were cooled under a load, which was chosen to bring six trial glasses near their measured densities. So fast a quench leaves more disorder than a real glass has, and the composition may really crystallise or unmix. VASP then calculated the cells in r²SCAN+rVV10 at one k-point, without spin. A cell counts as relaxed if no force is over 0.15 eV/Å. A learned potential proposes how the ions follow a strain or a field, and directions in which it slides are pinned. That can leave one cell's modulus a fifth too high. The moduli are Voigt's averages, an upper bound. Neighbours are counted within 0.4 Å of the sum of their covalent radii but not across four-membered rings, and their means are over the atoms. The mean bond length averages each kind of bond's median. The formation energy is from the elements' crystals and molecules, whose runs had their own cutoff and k-meshes, with no correction. The electrons' responses are plain r²SCAN's. The spectrum is of independent electrons on a finer mesh, with the empty bands raised by HSE06's shift. Tauc's line is fitted where α is 100,000 to 400,000 per cm. The index is at 1550 nm, from that spectrum alone. The index leaves out the defects' absorption, below the Tauc gap or under 0.25 eV in r²SCAN. A nearly gapless cell's index can be a fifth from the others'.", "check_against_measurements": {"summary": "Against measurements on chalcogenide films and glasses, this method's mean error, and its root-mean-square error in a change, were: density 3% low and 4% (32 cases, and 1 with no value); Young's modulus 14% low and 20% (32 cases); index 7% high and 11% (18 cases); dielectric constant κ 4% high and 24% (8 cases, and 2 with no value); Tauc gap 22% low and 29% (27 cases). Over amorphous materials of all sorts, they were 1% high and 2% for 50 bond lengths, and 1% high and 13% for 53 coordination numbers. Between like materials the Tauc gap did no better than predicting no change. There were too few cases to judge dielectric constant κ. No formation energy or thermal conductivity was compared.", "properties": {"density": {"bar": "met", "least_change_taken_as_resolved": "10%"}, "Young's modulus": {"bar": "missed, with an error in a change of 20%, against a bar of 13% and 44% for predicting no change", "least_change_taken_as_resolved": "22%"}, "refractive index": {"bar": "missed, with an error in a change of 11%, against a bar of 3.5% and 22% for predicting no change", "least_change_taken_as_resolved": "13%"}, "mean bond length": {"bar": "missed, with an error in a change of 2.7% among films, against a bar of 2% and 22% for predicting no change", "least_change_taken_as_resolved": "4%"}, "mean coordination number": {"bar": "missed, with an error in a change of 13% (15% among films), against a bar of 10% and 69% for predicting no change", "least_change_taken_as_resolved": "17%"}}, "failed": {"Tauc gap, between like materials": "an error in a change of 29%, against a bar of 9% and 24% for predicting no change"}}, "atoms_in_the_cell": {"Ge": 17, "Se": 83}, "density_g_per_cm3": 4.134, "youngs_modulus_gpa": 12.157, "mean_coordination": 2.36, "mean_bond_length_angstrom": 2.374, "formation_energy_ev_per_atom": -0.062, "static_dielectric_constant": 7.783, "refractive_index": 2.494, "tauc_gap_ev": 1.614, "bulk_modulus_gpa": 9.932, "shear_modulus_gpa": 4.69, "electronic_dielectric_constant": 6.227, "hse06_gap_between_levels_at_gamma_ev": 1.999, "failures": [], "structure_from_the_learned_potential": {"cubic_cell_side_angstrom": 14.577, "positions_angstrom": {"Ge": [[5.703, 3.591, 13.447], [13.208, 3.481, 4.43], [10.851, 11.563, 9.163], [13.076, 1.643, 11.425], [1.981, 1.673, 10.136], [3.694, 6.015, 6.908], [13.668, 14.55, 4.339], [0.9, 9.673, 0.083], [7.041, 4.566, 6.916], [1.688, 14.569, 1.842], [0.804, 6.327, 4.99], [11.091, 3.805, 13.334], [3.425, 13.274, 8.818], [3.544, 11.796, 1.147], [11.366, 5.219, 1.812], [9.291, 5.328, 8.84], [13.322, 8.186, 2.651]], "Se": [[11.328, 0.467, 4.262], [3.791, 10.809, 10.538], [12.202, 13.325, 13.708], [3.521, 2.799, 2.358], [13.315, 8.723, 0.353], [1.176, 8.231, 6.37], [8.108, 11.721, 0.707], [7.072, 10.076, 11.53], [11.277, 2.507, 5.418], [0.417, 0.257, 11.268], [0.641, 11.33, 12.948], [11.433, 8.093, 8.047], [8.254, 0.492, 2.585], [2.639, 0.765, 8.041], [9.538, 3.771, 2.133], [2.598, 8.074, 14.179], [0.359, 1.893, 4.923], [6.113, 1.5, 1.88], [4.944, 4.355, 8.032], [8.141, 6.643, 7.213], [5.168, 12.627, 7.368], [13.396, 5.395, 5.807], [11.217, 0.394, 12.242], [12.938, 13.893, 7.639], [13.291, 10.032, 4.168], [3.711, 4.996, 1.559], [5.806, 1.903, 4.977], [9.8, 10.318, 3.038], [5.041, 7.822, 6.168], [6.303, 7.176, 13.924], [6.276, 1.394, 14.117], [3.996, 13.169, 11.13], [10.362, 2.298, 0.478], [1.87, 6.945, 8.205], [4.72, 12.699, 3.017], [5.485, 3.041, 11.124], [8.47, 5.465, 11.086], [14.217, 2.641, 8.196], [4.807, 7.94, 9.471], [14.247, 12.865, 5.909], [5.864, 9.581, 3.446], [9.36, 12.84, 10.531], [11.169, 6.003, 14.15], [13.329, 3.897, 2.109], [14.074, 13.745, 2.136], [2.663, 13.619, 14.513], [13.105, 12.349, 9.403], [3.875, 6.422, 11.093], [2.111, 11.29, 8.914], [2.649, 4.86, 5.121], [8.39, 11.744, 4.263], [11.883, 11.41, 2.887], [10.61, 9.32, 9.945], [11.55, 11.251, 13.071], [7.428, 7.902, 2.831], [3.55, 4.521, 13.861], [6.64, 14.404, 7.928], [7.382, 11.801, 9.92], [1.842, 10.468, 2.115], [8.397, 10.892, 6.424], [9.114, 13.822, 0.837], [2.994, 14.114, 3.817], [1.465, 2.264, 1.288], [4.844, 10.628, 14.126], [3.975, 8.442, 4.114], [11.633, 5.944, 8.909], [7.4, 0.358, 5.806], [6.829, 3.997, 4.631], [7.06, 8.271, 10.001], [3.761, 1.511, 11.735], [7.907, 8.304, 0.574], [1.971, 7.403, 11.972], [7.359, 5.054, 14.236], [0.759, 6.968, 2.743], [9.522, 3.376, 11.566], [8.634, 3.178, 8.028], [1.142, 3.813, 9.596], [11.244, 7.134, 3.167], [10.471, 12.012, 6.871], [13.443, 10.312, 11.844], [6.371, 12.364, 13.717], [12.192, 2.51, 9.379], [13.408, 3.476, 12.865]]}}, "structure_relaxed_by_dft": {"cubic_cell_side_angstrom": 14.626, "positions_angstrom": {"Ge": [[5.845, 3.59, 13.381], [13.093, 3.411, 4.3], [11.012, 11.672, 9.309], [13.333, 1.871, 11.301], [2.236, 1.583, 10.24], [3.604, 5.973, 6.894], [13.647, 14.495, 4.417], [0.819, 9.668, 14.479], [6.962, 4.545, 6.834], [1.681, 14.538, 1.92], [0.654, 6.249, 4.988], [11.17, 3.929, 13.194], [3.546, 13.146, 9.057], [3.475, 11.803, 1.038], [11.416, 5.295, 1.664], [9.278, 5.371, 8.675], [13.367, 8.24, 2.63]], "Se": [[11.294, 0.297, 4.266], [3.331, 10.82, 11.262], [12.576, 14.485, 14.03], [3.548, 2.71, 2.392], [13.255, 8.882, 0.357], [1.008, 8.112, 6.436], [7.979, 11.684, 1.02], [7.18, 9.992, 11.587], [11.136, 2.423, 5.242], [0.552, 0.38, 11.417], [0.502, 10.996, 12.501], [11.163, 8.163, 7.763], [8.386, 0.606, 2.58], [2.716, 0.527, 8.159], [9.521, 3.911, 1.918], [2.562, 8.075, 14.107], [0.167, 1.858, 4.988], [6.24, 1.314, 1.755], [4.907, 4.358, 8.041], [8.085, 6.642, 7.025], [5.374, 12.434, 7.728], [13.241, 5.312, 5.706], [11.416, 0.689, 12.092], [13.229, 14.022, 7.79], [13.322, 10.019, 4.239], [3.778, 4.85, 1.466], [5.564, 1.797, 5.066], [9.719, 10.233, 3.353], [4.843, 7.857, 6.155], [6.344, 7.23, 13.785], [6.57, 1.436, 14.058], [4.027, 13.189, 11.419], [10.362, 2.436, 0.285], [1.798, 6.842, 8.241], [4.724, 12.643, 2.896], [5.711, 2.988, 11.061], [8.501, 5.527, 10.944], [0.157, 2.976, 8.177], [4.856, 8.107, 9.423], [14.362, 12.875, 6.002], [5.737, 9.447, 3.286], [9.667, 12.612, 11.059], [11.272, 6.12, 14.057], [13.319, 3.865, 1.978], [14.134, 13.635, 2.24], [2.597, 13.708, 14.564], [13.232, 12.536, 9.593], [4.066, 6.497, 11.017], [2.16, 11.221, 9.199], [2.527, 4.798, 5.124], [8.326, 11.654, 4.612], [11.793, 11.342, 3.054], [10.54, 9.365, 9.739], [11.875, 12.288, 14.165], [7.341, 7.773, 2.716], [3.63, 4.346, 13.816], [6.742, 14.344, 7.994], [7.581, 11.925, 10.286], [1.729, 10.47, 1.912], [8.575, 10.986, 6.813], [9.181, 13.678, 1.012], [2.98, 13.918, 3.856], [1.394, 2.222, 1.518], [4.852, 10.656, 14.087], [3.872, 8.299, 4.003], [11.591, 6.072, 8.69], [7.209, 0.231, 5.763], [6.683, 3.809, 4.583], [7.135, 8.377, 9.866], [4.108, 1.318, 11.721], [7.896, 8.317, 0.518], [2.096, 7.366, 11.864], [7.439, 5.137, 14.12], [0.71, 6.949, 2.741], [9.66, 3.482, 11.367], [8.587, 3.184, 7.929], [1.629, 3.831, 9.81], [11.252, 7.204, 3.044], [10.449, 12.464, 7.159], [12.738, 11.0, 12.395], [6.452, 12.362, 13.889], [12.649, 2.765, 9.184], [13.524, 3.7, 12.779]]}}, "run_times": ["melt and quench on a learned NEP in LAMMPS, and an anneal on PET-MAD-S 1.6, 6 runs (100 atoms): 714 to 1,225 s each on 4 vCPUs (AMD EPYC, Intel Xeon).", "r²SCAN+rVV10 relaxation in VASP, 6 runs (100 atoms): 388 to 1,290 s each on 16 vCPUs (AMD EPYC, Intel Xeon).", "r²SCAN response to a field in VASP, 4 runs (100 atoms): 1,010 to 2,191 s each on 16 vCPUs (AMD EPYC, Intel Xeon).", "r²SCAN+rVV10 force constants in VASP, 4 runs (100 atoms): 502 to 687 s each on 16 vCPUs (AMD EPYC, Intel Xeon).", "r²SCAN+rVV10 elastic constants in VASP, 6 runs (100 atoms): 728 to 1,919 s each on 16 vCPUs (AMD EPYC, Intel Xeon).", "HSE06 levels in VASP, 4 runs (100 atoms): 165 to 263 s each on 16 vCPUs (AMD EPYC, Intel Xeon).", "r²SCAN optical spectrum in VASP, 4 runs (100 atoms): 446 to 645 s each on 16 vCPUs (AMD EPYC, Intel Xeon)."]}